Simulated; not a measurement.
{"title": "HF splitting its H–F bond over AlF₂ and O, with H₂O as the proton's relay, on fluorinated α-Al₂O₃(0001), with 5.1 terminal F and 5.1 bridging F per nm²", "sort": "a cation's further halogenation", "process": "chemical etching, by neutral molecules or atoms in a vacuum, with no ions, light or solvent", "equation": "*AlF₂ + *O + HF(g) + H₂O(g) → *AlF₂–F + *O–H + H₂O(g)", "notation": "A star marks an atom that is bound to the rest of the solid, a dot a dangling bond, and (g) one molecule or atom in the gas. A cation is written with every halogen that touches it, shared ones included, and without its other anions, so that isn't its valence.", "surface": "fluorinated α-Al₂O₃(0001), with 5.1 terminal F and 5.1 bridging F per nm².", "molecules": ["HF, hydrogen fluoride", "H₂O, water"], "series": [{"series": "A molecule parts over two of the surface's atoms (the etchant: HF; the surface: fluorinated α-Al₂O₃(0001), with 5.1 terminal F and 5.1 bridging F per nm²; the site: 1; the cation's halogens: F₂; the atoms to which its halves are drawn: Al and O)", "what_changes": "the proton's relay", "here": "H₂O"}, {"series": "A molecule parts over two of the surface's atoms (the etchant: HF; the proton's relay: H₂O; the cation's halogens: F₂; the atoms to which its halves are drawn: a cation and O)", "what_changes": "the surface and its site", "here": "fluorinated α-Al₂O₃(0001), with 5.1 terminal F and 5.1 bridging F per nm²; site 1, Al and O"}], "method": {"slab": "The slab was cut from the bulk crystal, with 4 Al–O₃–Al layers, of which the lowest is held. Some of the top layer's O were each exchanged for two F, at places that were sought with the learned potential PET-MAD and ranked in r²SCAN+rVV10. Its back has the same ending, which is held too. For this record DFT relaxed all but the 42 held atoms of the slab's 154 (Al₅₆O₇₀F₂₈), in a periodic cell of 12.58 by 12.58 Å at 120° (1.37 nm²) that is 27.5 Å high. The cell's sides and the held atoms' places were set beforehand, with our DFT code, another plane-wave PAW code.", "dft": "Plane-wave PAW DFT in VASP 6.6.1, with a cutoff of 500 eV, the Γ point alone, Gaussian smearing of 0.01 eV and a dipole correction. Each gas is one molecule in a box, at the same cutoff. The PAW datasets are VASP's Al, F_GW_new, H_GW and O_GW_new, whose projectors are applied in real space on slabs. Structures were converged on r²SCAN+rVV10's own forces, to 0.03 eV/Å unless a doubt says otherwise, by our optimiser, in which a learned potential only chooses the next point. Each energy is then a single point from a fresh start, with its total moment held at a whole number. Where a closed shell on a slab had orbitals that polarise easily, or a narrow gap, a start with opposed moments was tried too, and a triplet if that won, if the gap was narrow or, in r²SCAN+rVV10, if one atom had filled and empty levels close together. A molecule with a small gap was tried at other total moments. Other methods began from r²SCAN+rVV10's moments, and on a slab kept an open shell's total. The lowest state is given, and that search can miss a lower one. The values in HSE06-D3(BJ), rev-vdW-DF2 and RPBE are such single points on r²SCAN+rVV10's structures, and not those methods' own minima or saddles. RPBE has no dispersion term, so can put a state that dispersion binds, as it does a large adsorbed molecule, far too high. Short launches in RPBE start each run, seed its spins, and print the charges of r²SCAN+rVV10's orbitals, which they then hold still. Their energies and forces, of which VASP can warn, aren't used. HSE06's exact exchange is on VASP's coarser grid (PRECFOCK = Fast), which by an estimate puts about 1% of such cases off by 0.02 to 0.05 eV, or over 10% of a small value.", "search": "Paths were searched with the potential PET-MAD (PET-MAD-S 1.6, learned from r²SCAN without spin), with D3(BJ) added. From 2 choices of reacting atoms it relaxed 179 poses with the bonds half made, tried to climb from 26 of them to saddles, and drove the bonds from 16 other starts, and found 32 paths, repeats included. 5 of the lowest paths were then tried in DFT. The record gives one that runs downhill from the gas if there is one, and otherwise the lowest, preferring those without side reactions. A lower path, or another reaction altogether, may exist. Any barrier between the gas and the path's start wasn't searched for in DFT. Beside those counts, a second search from 40 new starts, with another learned potential, offered DFT two further paths. The lowest product was also sought by a second search, from new starts.", "zero_point_terms": "They are harmonic, from the vibrations of 12 atoms at and around the reacting bonds, with all the others held. DFT's are from central differences of 0.03 Å, which soften the turning of an X–H, so that a free H₂'s or HF's reads up to about 200i cm⁻¹. "}, "known_errors": ["This sort of step hasn't been checked against measurements. Where 17 saddles from the same search were set against experiments, mostly for small molecules on silicon and metals, r²SCAN+rVV10's energy from the gas was off by 0.38 eV on average (70% of their mean size), and too low in 16. These checks, and any counts of repeated searches, are from calculations in our DFT code, another code. The quickest 26 of 28 steps that were searched afresh in both codes had the same sort of outcome, though in one a search found only a part of the path. Their r²SCAN+rVV10 barriers and other energies differed by a mean 0.018 eV (under 2%), and by at most 0.05 eV but for two reaction energies (0.13 and 0.28 eV), whose searches probably found different products. The other 2 weren't compared.", "In a random 44 steps with a whole barrier, a harder search from another seed moved that by a mean 0.04 eV (3%), and lowered no highest saddle by over 0.05 eV, but in two it found only a barrier 0.3 or 0.5 eV (5 or 48%) higher. Of eight with a partial or stray path, it lowered one by 1.05 eV (75% of those barriers' mean). Of 11 with no barrier, it gave a saddle in one. ", "Energies are electronic ones, extrapolated to no smearing, with no zero-point, thermal or entropy terms and no spin–orbit coupling. They hold for this slab and coverage, and the slab's size wasn't varied for this case."], "doubts": ["Some of these results are doubtful; see the notes after them."], "reacting_bonds": {"mechanism_searched": "The molecule's F goes to Al. Its H goes to O. The proton goes by way of H₂O, which takes it and gives up one of its own.", "site_and_mechanism": "over two bonded atoms", "bonds_to_form": ["Al141–F155", "O157–H156", "O133–H158"], "bonds_to_break": ["F155–H156", "O157–H158"], "bonds_free_to_break_or_stay": ["Al141–O133"]}, "outcome": "No saddle was found. The path rose to a shallow minimum 0.65 eV above its start. So as far as it was followed, the step needs only the rise to the products apart. The rest of the way to the gas wasn't calculated. The reacting atom loses a halogen on the way, so the path doesn't end in the named product.", "values": [{"quantity": "rise with no saddle, with further reactions", "definition": "The energy of the products apart less that of the path's start. r²SCAN+rVV10 found no saddle on the way. The other methods didn't test for one. In r²SCAN+rVV10 its surface after the step lies 0.34 eV above the lowest product found, so a better way to the gas may need up to that much less. It isn't that of the equation as written, since other bonds have changed too (in the surface after the step, F134–Al141 parted).", "eV": {"r²SCAN+rVV10": 1.87, "HSE06-D3(BJ)": 1.79, "rev-vdW-DF2": 1.75, "RPBE": 1.26}, "agreement": "The slab's 3 methods with dispersion span 0.12 eV, or 6% of r²SCAN+rVV10's value.", "zero_point_term_to_add_eV": {"r²SCAN+rVV10": -0.12}}, {"quantity": "reaction energy, with further reactions", "definition": "The energy of the products apart less that of the reactants apart. It's negative where the step releases energy. The surface after was relaxed from this path's end, and may not be in its lowest form. It isn't that of the equation as written, since other bonds have changed too (in the surface after the step, F134–Al141 parted).", "eV": {"r²SCAN+rVV10": -0.46, "HSE06-D3(BJ)": -0.27, "rev-vdW-DF2": -0.3, "RPBE": 0.06}, "agreement": "The slab's 3 methods with dispersion agree on the sign, and span 0.19 eV, or 41% of r²SCAN+rVV10's value. RPBE, without dispersion, has the opposite sign to r²SCAN+rVV10.", "zero_point_term_to_add_eV": {"r²SCAN+rVV10": 0.12}}, {"quantity": "reaction energy to the lowest product found", "definition": "The same equation's energy, to the lowest product of a separate search over sites and conformers, which a learned potential proposed and DFT relaxed. No path to that product was calculated. This case's series take this value. Its route or site: over two bonded atoms. In it O121 is bonded to H158, Al117 and Al106; Al141 is bonded to F148, F155, O133 and F134; F155 is bonded to Al141; H158 is bonded to O121.", "eV": {"r²SCAN+rVV10": -0.8, "HSE06-D3(BJ)": -0.66, "rev-vdW-DF2": -0.64, "RPBE": -0.28}, "agreement": "The slab's 3 methods with dispersion agree on the sign, and span 0.16 eV, or 20% of r²SCAN+rVV10's value. RPBE, without dispersion, has the same sign as r²SCAN+rVV10."}, {"quantity": "reaction energy before anything leaves, with further reactions", "definition": "The energy of the path's end less that of the reactants apart. It isn't that of the equation as written, since other bonds have changed too (in the path's end, F134–Al141 parted).", "eV": {"r²SCAN+rVV10": -1.68, "HSE06-D3(BJ)": -1.36, "rev-vdW-DF2": -1.39, "RPBE": -0.49}, "agreement": "The slab's 3 methods with dispersion agree on the sign, and span 0.32 eV, or 19% of r²SCAN+rVV10's value. RPBE, without dispersion, has the same sign as r²SCAN+rVV10.", "zero_point_term_to_add_eV": {"r²SCAN+rVV10": 0.2}}, {"quantity": "desorption energy of what leaves, with further reactions", "definition": "The energy of the products apart less that of the path's end. It includes the surface's relaxation afterwards, and no barrier to it was searched for. In r²SCAN+rVV10 its surface after the step lies 0.34 eV above the lowest product found, so a better way to the gas may need up to that much less. It isn't that of the equation as written, since other bonds have changed too (in the surface after the step, F134–Al141 parted; in the path's end, F134–Al141 parted).", "eV": {"r²SCAN+rVV10": 1.22, "HSE06-D3(BJ)": 1.1, "rev-vdW-DF2": 1.09, "RPBE": 0.55}, "agreement": "The slab's 3 methods with dispersion agree on the sign, and span 0.13 eV, or 11% of r²SCAN+rVV10's value. RPBE, without dispersion, has the same sign as r²SCAN+rVV10.", "zero_point_term_to_add_eV": {"r²SCAN+rVV10": -0.08}}], "states": {"about": "All of these are r²SCAN+rVV10's, unless a key names another method. An atom's number is its place in the cell, and a bonded neighbour is any atom within about 1.3 times the sum of the covalent radii, which at a saddle can be a mere contact. Energies count from the surface before the step, with any arriving gas far away. Stiff vibrations are the harmonic ones above 1300 cm⁻¹, of the atoms around the reacting bonds alone. A slab's gap and edges are those of the whole thin slab at its k-points, surface states and underside included, so they aren't the material's own. Where a molecule has no bound empty level, its LUMO is a state of its box. The dipole is the whole cell's, and is positive where its positive end is on top. Bader's charges are from VASP's smooth valence density, in basins that critic2 found, and in tests lay up to 0.23 e from those of our DFT code (about 6% of Si's, and 10% of H's). ", "in_order": [{"state": "the surface before the step", "is": "a minimum", "lengths_Å": {"Al141–O133": 1.75}, "bonded_neighbours_Å": {"O133": "Al141 1.75, Al119 1.78, Al111 1.88", "Al141": "F148 1.63, F134 1.87, O133 1.75, O121 1.75"}, "bader_charges_e": {"O133": -1.64, "Al141": 2.5}, "gap_eV": {"r²SCAN+rVV10": 6.53, "HSE06-D3(BJ)": 7.61}, "band_edges_from_the_vacuum_eV": {"r²SCAN+rVV10": {"highest_filled": -10.29, "lowest_empty": -3.76}, "HSE06-D3(BJ)": {"highest_filled": -11.2, "lowest_empty": -3.6}}, "dipole_e_Å": -0.02}, {"state": "the first arriving gas", "is": "a molecule of HF", "lengths_Å": {"F155–H156": 0.92}, "stiff_vibrations_per_cm": [4055], "bonded_neighbours_Å": {"F155": "H156 0.92", "H156": "F155 0.92"}, "bader_charges_e": {"F155": -0.77, "H156": 0.77}, "homo_lumo_gap_eV": {"r²SCAN+rVV10": 9.72, "HSE06-D3(BJ)": 10.73}}, {"state": "the second arriving gas", "is": "a molecule of H₂O", "lengths_Å": {"O157–H158": 0.96}, "stiff_vibrations_per_cm": [1629, 3778, 3882], "bonded_neighbours_Å": {"O157": "H158 0.96, H159 0.96", "H158": "O157 0.96"}, "bader_charges_e": {"O157": -1.25, "H158": 0.62}, "homo_lumo_gap_eV": {"r²SCAN+rVV10": 7.19, "HSE06-D3(BJ)": 7.95}}, {"state": "the path's start", "is": "a minimum", "energy_eV": -2.33, "lengths_Å": {"Al141–F155": 1.67, "O157–H156": 0.99, "O133–H158": 3.85, "F155–H156": 3.11, "O157–H158": 1.0, "Al141–O133": 1.78}, "stiff_vibrations_per_cm": [1675, 1713, 2603, 3171, 3286], "bonded_neighbours_Å": {"O133": "Al119 1.77, Al141 1.78, Al111 1.87", "Al141": "F155 1.67, F148 1.72, O133 1.78, O121 1.78", "F155": "Al141 1.67", "H156": "O157 0.99", "O157": "H156 0.99, H158 1.00, H159 1.03", "H158": "O157 1.00"}, "bader_charges_e": {"O133": -1.64, "Al141": 2.51, "F155": -0.85, "H156": 0.74, "O157": -1.34, "H158": 0.73, "sum over the atoms from the gas": 0.0}, "gap_eV": {"r²SCAN+rVV10": 6.35, "HSE06-D3(BJ)": 7.44}, "dipole_e_Å": 0.77, "other_bonds_since_the_reactants": "F134–Al141 parted"}, {"state": "the path's end", "is": "a minimum", "energy_eV": -1.68, "lengths_Å": {"Al141–F155": 1.66, "O157–H156": 0.97, "O133–H158": 1.06, "F155–H156": 3.18, "O157–H158": 1.46, "Al141–O133": 1.94}, "stiff_vibrations_per_cm": [1435, 1573, 2164, 3632, 3716], "bonded_neighbours_Å": {"O133": "H158 1.06, Al119 1.85, Al141 1.94, Al111 2.10", "Al141": "F155 1.66, F148 1.66, O121 1.75, O133 1.94", "F155": "Al141 1.66", "H156": "O157 0.97", "O157": "H159 0.97, H156 0.97", "H158": "O133 1.06"}, "bader_charges_e": {"O133": -1.57, "Al141": 2.5, "F155": -0.84, "H156": 0.68, "O157": -1.29, "H158": 0.67}, "gap_eV": {"r²SCAN+rVV10": 6.49, "HSE06-D3(BJ)": 7.57}, "dipole_e_Å": 0.39, "other_bonds_since_the_reactants": "F134–Al141 parted"}, {"state": "the surface after the step", "is": "a minimum", "lengths_Å": {"Al141–F155": 1.65, "O133–H158": 0.98, "Al141–O133": 1.99}, "stiff_vibrations_per_cm": [3600], "bonded_neighbours_Å": {"O133": "H158 0.98, Al119 1.88, Al141 1.99, Al111 2.22", "Al141": "F148 1.64, F155 1.65, O121 1.75, O133 1.99", "F155": "Al141 1.65", "H158": "O133 0.98"}, "bader_charges_e": {"O133": -1.51, "Al141": 2.5, "F155": -0.84, "H158": 0.67}, "gap_eV": {"r²SCAN+rVV10": 6.43, "HSE06-D3(BJ)": 7.52}, "band_edges_from_the_vacuum_eV": {"r²SCAN+rVV10": {"highest_filled": -10.23, "lowest_empty": -3.8}, "HSE06-D3(BJ)": {"highest_filled": -11.15, "lowest_empty": -3.63}}, "dipole_e_Å": -0.03, "other_bonds_since_the_reactants": "F134–Al141 parted"}, {"state": "the leaving gas", "is": "a molecule of H₂O", "lengths_Å": {"O157–H156": 0.96}, "stiff_vibrations_per_cm": [1635, 3782, 3885], "bonded_neighbours_Å": {"H156": "O157 0.96", "O157": "H156 0.96, H159 0.96"}, "bader_charges_e": {"H156": 0.62, "O157": -1.23}, "homo_lumo_gap_eV": {"r²SCAN+rVV10": 7.2, "HSE06-D3(BJ)": 7.95}}]}, "structures": {"about": "Positions in Å of the reacting groups and the atoms that hold them, with the vacuum along +z. The minima and saddles are r²SCAN+rVV10's. The slab is periodic in its plane, so two bonded atoms may be printed a cell apart.", "the path's start": "Al111 6.36 3.69 13.56; Al119 7.97 1.55 13.86; O121 10.43 3.51 14.78; O133 7.64 3.04 14.75; Al141 8.99 3.51 15.82; F148 8.39 4.70 16.90; F155 9.11 2.24 16.90; H156 6.16 2.85 17.69; O157 6.38 3.77 18.00; H158 5.64 4.39 17.75; H159 7.26 4.12 17.60", "the path's end": "Al111 6.30 3.72 13.50; Al119 7.99 1.54 13.90; O121 10.52 3.51 14.77; O133 7.70 3.06 14.92; Al141 9.25 3.56 15.97; F148 8.83 4.84 16.93; F155 9.29 2.21 16.94; H156 6.22 2.67 17.61; O157 6.44 3.43 17.05; H158 7.10 3.10 15.80; H159 7.00 4.04 17.56"}, "notes_on_the_results": {"doubts": ["The path's start is a minimum at -2.33 eV in r²SCAN+rVV10, in which F155–H156 parted already. No saddle was located for that, and the path covers only the way on from there.", "By the path's end, F134–Al141 parted too. The equation doesn't show that, and the energies include it.", "One of the potential's lowest adsorbed complexes reacted as DFT relaxed it, by this step or another, so there may be a way with no barrier."]}, "run_times": ["search for the step's paths with the learned potential PET-MAD and D3(BJ) (159 atoms): 7,163 s on 16 vCPUs (AMD EPYC).", "starts for a second search with the learned potential PET-MAD and D3(BJ) (159 atoms): 574 s on 8 vCPUs (AMD EPYC).", "searches for saddles and their ends with a learned potential, and not DFT (159 atoms): 205 s on one shared H100.", "single points on a second search's paths with the learned potential PET-MAD and D3(BJ) (159 atoms): 265 s on 4 vCPUs (AMD EPYC).", "r²SCAN+rVV10 relaxation in VASP, with the learned potential PET-MAD choosing the steps, 9 runs (154 to 159 atoms): 925 to 4,618 s each on 32 vCPUs (AMD EPYC, Intel Xeon).", "r²SCAN+rVV10 single point in VASP, after a rough start in RPBE, 11 runs (154 to 159 atoms): 285 to 444 s each on 32 vCPUs (AMD EPYC, Intel Xeon).", "r²SCAN+rVV10 relaxation of a molecule in VASP, with the learned potential PET-MAD choosing the steps, 3 runs (2 to 3 atoms): 79 to 112 s each on 8 vCPUs (AMD EPYC, Intel Xeon).", "r²SCAN+rVV10 single point of a molecule in VASP, after a rough start in RPBE, 3 runs (2 to 3 atoms): 81 to 94 s each on 8 vCPUs (AMD EPYC, Intel Xeon).", "r²SCAN+rVV10 search for saddles and their ends in VASP, with the learned potential PET-MAD choosing the steps (159 atoms): 72,842 s on 32 vCPUs (Intel Xeon).", "search for the lowest product with the learned potential PET-MAD and D3(BJ), 2 runs (156 to 159 atoms): 344 to 396 s each on 16 vCPUs (Intel Xeon).", "first guesses at the step's saddles with the learned potential PET-MAD and D3(BJ) (156 atoms): 298 s on 16 vCPUs (Intel Xeon).", "relaxations with a learned potential, and not DFT (156 atoms): 47 s on one shared H100.", "checks of the proposed structures with the learned potential PET-MAD and D3(BJ) (156 atoms): 20 s on 8 vCPUs (AMD EPYC).", "rev-vdW-DF2 single point in VASP, after a rough start in RPBE, 5 runs (154 to 159 atoms): 275 to 370 s each on 16 vCPUs (AMD EPYC, Intel Xeon).", "RPBE single point in VASP, after a rough start in RPBE, 5 runs (154 to 159 atoms): 236 to 390 s each on 16 vCPUs (AMD EPYC, Intel Xeon).", "HSE06-D3(BJ) single point in VASP, after a rough start in RPBE, 5 runs (154 to 159 atoms): 683 to 1,046 s each on 32 vCPUs (AMD EPYC, Intel Xeon).", "rev-vdW-DF2 single point of a molecule in VASP, after a rough start in RPBE, 3 runs (2 to 3 atoms): 34 to 38 s each on 8 vCPUs (AMD EPYC, Intel Xeon).", "RPBE single point of a molecule in VASP, after a rough start in RPBE, 3 runs (2 to 3 atoms): 16 to 20 s each on 8 vCPUs (AMD EPYC, Intel Xeon).", "HSE06-D3(BJ) single point of a molecule in VASP, after a rough start in RPBE, 3 runs (2 to 3 atoms): 25 to 30 s each on 8 vCPUs (AMD EPYC, Intel Xeon).", "r²SCAN+rVV10 force constants by finite differences in VASP, 4 runs (154 to 159 atoms): 5,532 to 11,400 s each on 32 vCPUs (AMD EPYC, Intel Xeon).", "r²SCAN+rVV10 force constants by finite differences in VASP, 3 runs (2 to 3 atoms): 263 to 425 s each on 8 vCPUs (AMD EPYC, Intel Xeon)."]}